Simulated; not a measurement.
{"formula": "Tc2O7", "space_group": "Pbca", "property": "band gap", "method": {"name": "HSE06, without phonons or spin–orbit coupling, but for the values that name the coupling", "program": "dft", "known_error": ""}, "values": {"band_gap_eV": 3.99, "gap_type": "direct", "valence_top_at": "Γ", "conduction_bottom_at": "Γ", "least_direct_gap_eV": 3.99, "band_gap_with_spin_orbit_eV": 3.98}, "structure": {"cell": {"a": 5.401, "b": 13.681, "c": 7.081}, "sites": [["Tc", "8c", 0.2028, 0.1083, 0.018], ["O", "4a", 0, 0, 0], ["O", "8c", 0.0644, 0.2112, 0.9452], ["O", "8c", 0.0502, 0.5864, 0.8786], ["O", "8c", 0.1946, 0.6225, 0.2409]], "relaxed_in": "r²SCAN+rVV10", "starting_structure": "a measured one from the Crystallography Open Database"}, "ground_state": {"method": "r²SCAN+rVV10", "program": "dft", "energy_above_hull_meV_per_atom": 0, "band_gap_eV": 2.99, "magnetic_order": "none"}, "notes_on_the_results": {"notes": ["The gap with spin–orbit coupling is HSE06's, less the 0.01 eV that the coupling takes from the gap in r²SCAN on this structure.", "The remaining notes are on the crystal's structure and ground state.", "Its volume ends 9% smaller than in the measured structure from which it began. The calculation leaves out thermal and zero-point expansion."]}, "run_times": {"this_property": ["HSE06 single point with band energies (36 atoms, 30 k-points, bands at 7 k-points): 90 s on 32 vCPUs (AMD EPYC).", "r²SCAN single point, 2 runs (36 atoms): 17 s (24 k-points) and 26 s (80 k-points) on 4 vCPUs.", "r²SCAN single point with band energies, 2 runs (36 atoms, 24 k-points): 21 s (bands at 4 k-points) and 96 s (bands at 42 k-points) on 4 vCPUs (Intel Xeon).", "r²SCAN+SOC single point with band energies (36 atoms, 24 k-points, with a search for the band edges over many further k-points): 19 s on 16 vCPUs (Intel Xeon).", "Together these used 64 vCPU-minutes.", "Of these, the runs added for a study of the band edges with spin–orbit coupling (methods run: r²SCAN, r²SCAN+SOC) used 16 vCPU-minutes.", "A calculation may also rest on runs that weren't added for it."]}}